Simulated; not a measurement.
{"formula": "CoRh2Pt8", "space_group": "C2/m", "property": "plasma frequency and Fermi velocity", "method": {"name": "r²SCAN", "program": "The DFT code and BoltzTraP2 26.3.1", "known_error": "In our tests on 28 metals, its plasma frequencies missed the measured ones by 13% in the median and were mostly too high, most of all in the magnets Fe and FeSn, at 1.7 and 2.6 times the measured."}, "notes": ["BoltzTraP2 interpolated the bands from 7352 irreducible k-points. The sums over the Fermi surface are at 300 K, without spin–orbit coupling. The plasma frequency is Drude's, unscreened. All electrons are taken to have one mean free path λ, which isn't calculated. Correlations that make electrons heavier are left out.", "These are the figures of the magnetic order that is given, and can change much with that order.", "The remaining notes are on the crystal's structure and ground state.", "r²SCAN puts the magnetic metals Cr, Fe and Co too low in energy beside many of their compounds, so one that has been made can seem unstable, most of all where that element is among its competing phases.", "The magnetic orders were compared without spin–orbit coupling, which is strong on Rh, and can change which is lowest.", "r²SCAN can give a metal moments that are too large, or that the real one lacks, and can choose the wrong order."], "structure": {"cell": {"a": 14.047, "b": 3.887, "c": 6.168, "beta": 105.35}, "sites": [["Co", "2a", 0, 0, 0], ["Rh", "4i", 0.2755, 0, 0.3688], ["Pt", "4i", 0.0918, 0, 0.4453], ["Pt", "4i", 0.181, 0, 0.9134], ["Pt", "4i", 0.3653, 0, 0.8189], ["Pt", "4i", 0.4542, 0, 0.2691]], "relaxed_in": "r²SCAN", "starting_structure": "a calculated one from the Alexandria database"}, "values": {"plasma_frequency_eV": 4.77, "rms_fermi_velocity_1e5_m_per_s": 3.34, "resistivity_times_mean_free_path_1e-16_ohm_m2": 8.41, "lowest_plasma_frequency_eV": 4.27, "highest_plasma_frequency_eV": 5.29, "resistivity_times_mean_free_path_along_best_axis_1e-16_ohm_m2": 6.97, "resistivity_times_mean_free_path_along_worst_axis_1e-16_ohm_m2": 10.4, "spin_polarisation_of_current_percent": -9}, "ground_state": {"method": "r²SCAN", "program": "dft", "energy_above_hull_meV_per_atom": 7, "magnetic_order": "ferromagnetic"}, "notes_on_the_results": {"notes": ["The plasma frequency is 5.29 eV along b, 4.70 at 3° from the normal to the ab plane and 4.27 at 3° from a, with a root mean square of 4.77.", "The resistivity times λ is 6.97 × 10⁻¹⁶ Ω m² along b, 8.51 at 8° from c and 10.4 at 8° from the normal to the bc plane, with a harmonic mean of 8.41.", "The mean plasma frequency is 3.21 eV for the majority spin and 3.53 eV for the minority spin, which add in squares. In these sums the two spins have 0.57 and 0.58 states per eV and atom, with root-mean-square velocities of 3.19 and 3.48 × 10⁵ m/s. With one relaxation time, the current's spin polarisation is 9%, in favour of the minority spin."]}, "run_times": {"this_property": ["r²SCAN single point with band energies, 35 runs (11 atoms, 600 k-points, spin-polarised): from 41 s (bands at 320 k-points) to 2.1 min (bands at 387 k-points) on 16 vCPUs, summing to 35 min.", "BoltzTraP2, band interpolation and Boltzmann transport, 4 runs (11 atoms): from 9 s (20 bands, 128 irreducible k-points) to 51 s (21 bands, 2,740 irreducible k-points) on 4 vCPUs (AMD EPYC), summing to 97 s.", "BoltzTraP2, band interpolation and Boltzmann transport (11 atoms, 21 bands, 7,352 irreducible k-points): 2.8 min on 32 vCPUs (AMD EPYC).", "Together these used 11 vCPU-hours."]}}